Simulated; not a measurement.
{"formula": "Sr3W2O9", "space_group": "C2/c", "property": "point defect", "of": {"defect": "C on O's site", "site": ["O", "8f", 0.2441, 0.4295, 0.2614]}, "method": {"name": "r²SCAN supercell at one k-point, searched from several starting structures in PBEsol, corrected for its size, and set against HSE06's band edges", "program": "VASP 6.6.1, with our DFT code for the band edges and the permittivity, and pydefect 0.10.1 for the correction", "known_error": "Twenty-four acceptors' levels were 0.26 eV from measured ones on average, and mostly too deep; formation energies were 0.5 eV off for Schottky and Frenkel pairs, nearly all in halides, and a like calculation of neutral oxygen vacancies was 0.8 eV off."}, "notes": ["Its structure at a charge of 0 isn't described here, and may differ by bonds that are broken or made. No charge more positive than +4 was calculated, though it may reach one, so a level may be missing, and the formation energy too high. Only the nearest neighbours are listed, so longer bonds may be left out. In such a compound of W, HSE06's gap may be too wide as well as too narrow, and the levels' depths err with it. The edges' error also passes into the formation energies of charged states, and of those with a shallow or localised carrier.", "The remaining notes are on the crystal's structure and ground state.", "The measured crystal that matches it was made under high pressure, and may be only metastable at normal pressure.", "In a wide-gap oxide of Ti, V, Nb, Ta, Mo or W, the gap in r²SCAN is typically 0 to 15% below the measured edge of absorption, by our tests."], "caution": "Some of these results are doubtful; see the notes after them.", "structure": {"cell": {"a": 9.666, "b": 5.585, "c": 13.778, "beta": 103.15}, "sites": [["Sr", "4e", 0, 0.2405, 0.25], ["Sr", "8f", 0.1036, 0.2517, 0.5629], ["W", "8f", 0.1988, 0.259, 0.844], ["O", "4e", 0, 0.7472, 0.25], ["O", "8f", 0.1163, 0.2061, 0.0906], ["O", "8f", 0.1202, 0.4829, 0.9124], ["O", "8f", 0.158, 0.0075, 0.4061], ["O", "8f", 0.2441, 0.4295, 0.2614]], "relaxed_in": "r²SCAN", "starting_structure": "a measured one from the Crystallography Open Database"}, "values": {"host_band_gap_eV": 4.3, "stable_charges": null, "transition_levels": [{"charges": "+4/+2", "above_valence_band_eV": 2.57, "below_conduction_band_eV": 1.73}, {"charges": "+2/+1", "above_valence_band_eV": 2.73, "below_conduction_band_eV": 1.57}, {"charges": "+1/0", "above_valence_band_eV": null, "below_conduction_band_eV": null}, {"charges": "0/-2", "above_valence_band_eV": null, "below_conduction_band_eV": null}], "formation_energy_with_fermi_level_at_valence_band_top_eV": {"+4": -6.77, "+3": -3.62, "+2": -1.64, "+1": 1.09, "0": null, "-1": 7.17, "-2": 9.95}, "formation_energy_with_fermi_level_in_mid_gap_eV": null, "growth_for_these_energies": {"favours_the_defect": "most", "chemical_potentials_from_elements_at_0_K_eV": {"C": 0.0, "O": -3.53}, "in_equilibrium_with": ["the phases into which the crystal would decompose, in its place", "elemental C", "solid Sr₇W₄O₁₉ from the Materials Project", "solid WC from the Materials Project"]}, "unpaired_electrons": {"+4": 0, "+2": 0, "+1": 1, "0": 0, "-2": 0}, "capture_of_a_carrier": {"charge_before": 1, "captures": "hole", "zero_phonon_line_eV": 2.73, "relaxation_energy_eV": 1.27, "mean_phonon_energy_meV": 68, "huang_rhys_factor": 18.7, "classical_barrier_to_nonradiative_capture_eV": 0.42, "emission_peak_if_radiative_eV": 1.45, "emission_width_at_300_K_eV": 0.74}}, "ground_state": {"method": "r²SCAN", "program": "our DFT code", "energy_above_hull_meV_per_atom": 17, "magnetic_order": "none"}, "notes_on_the_results": {"notes": ["Charges from +4 to −2 were calculated, in a supercell of 84 atoms whose images lie 9.7 Å apart. There, at one mean-value k-point, away from Γ, VASP relaxed 22 defect structures with PBEsol, and then, with r²SCAN, the best at each charge that the defect held. A relaxation stops, often at its first step in the second functional, once it is predicted to gain under 4 meV more in the first or 8 meV in the second, and that gain is counted. One that runs out of steps may have up to 50 meV left. The size correction (after Kumagai and Oba) uses a static permittivity of 20 to 72 by axis. Of three sites it is on the one that is lowest at a charge of −2, by 0.38 and 0.40 eV in PBEsol. Its other charges were started only there, and on another site its levels may differ. Of the five sites that O has, only three were calculated.", "Aligned by the mean electrostatic potential, HSE06's valence-band top lies 0.73 eV below r²SCAN's, and its conduction-band bottom 0.36 eV above r²SCAN's, whose gap is 3.20 eV with the supercell's settings. These values leave out spin–orbit coupling, which narrows the ground state's gap by 0.07 eV. Unless it is said below, a deep level stays put while those edges move, so its depth changes by that edge's shift.", "The level (+4/+2) takes more than one electron at once (negative U), and there the charge +3 lies 0.59 eV higher.", "At a charge of −2, it has 2 W at 1.96 Å and 2 Sr at 2.67 to 2.87 Å, where O had 2 W at 1.97 to 2.18 Å and 2 Sr at 2.56 to 2.73 Å. At a charge of +1, with one unpaired electron and 48% of the atoms' spin on one C, it has 1 O at 1.37 Å and 2 W at 2.08 to 2.20 Å, where O had 2 W at 1.97 to 2.18 Å and 2 Sr at 2.56 to 2.73 Å (of which 2 Sr are now 2.98 Å away), and lies 0.4 Å off the site, and one O atom has moved 1.0 Å towards the defect's site. At a charge of +2, it has 1 O at 1.27 Å and 2 W at 2.13 to 2.27 Å, where O had 2 W at 1.97 to 2.18 Å and 2 Sr at 2.56 to 2.73 Å (of which 2 Sr are now 2.97 to 3.09 Å away), and lies 0.4 Å off the site, and one O atom has moved 1.2 Å towards the defect's site. At a charge of +4, it has 2 O at 1.28 Å, 1 W at 2.04 Å and 1 Sr at 2.88 Å, where O had 2 W at 1.97 to 2.18 Å and 2 Sr at 2.56 to 2.73 Å (of which 1 Sr is now 3.74 Å away and 1 W is now 3.45 Å away), and lies 1.4 Å off the site, and one O atom has moved 1.8 Å towards the defect's site.", "These energies put the crystal 17 meV per atom above its competing phases of other formulas, which is within the functional's error, so it is taken as level with them, which narrows the chemical potentials' range or fixes them.", "At a charge of +1 the defect can capture a hole from the valence-band top, which frees 2.73 eV. The atoms then move, by 4.0 amu^½ Å in mass-weighted distance, and give 1.27 eV to phonons, so the emission peaks at 1.45 eV. Of that relaxation, 0.37 eV is the correction for the cell's size, mostly for the ions' polarisation beyond it. The motion and its forces are only those within the cell. By the forces that set off that motion, the phonons' mean energy is 68 meV, and so the Huang–Rhys factor is 19. That makes the band 0.69 eV wide at half its height in the cold, and 0.74 eV at 300 K. The two states' parabolas cross 0.42 eV up, which is the classical barrier to capture without light. Any error in HSE06's gap passes into these energies. Stiff modes rule the phonons' mean energy, so the Huang–Rhys factor is a lower bound. The hole is taken from its band's edge, though by this method it first traps itself in this crystal, by 0.78 eV, which would lower the zero-phonon line by as much. In our tests in GaN, this method's emission peaks were 0.15 to 0.9 eV too low.", "The closed shell at a charge of 0 came out unstable beside a stable open one, from whose structure it wasn't started. So a lower form or spin of it may have been missed, and its energy and levels aren't settled. That charge may be the lowest in mid-gap, so the energy there isn't settled.", "These numbers aren't settled, and are only for information. The charges that came out stable are +4, +2, +1 and −2. With the Fermi level at the valence-band top, the formation energy came out at 4.21 eV at a charge of 0. Counted from the valence-band top, the runs put the level (+1/−2) at 2.96 eV. In mid-gap the formation energy came out at 1.82 eV.", "O₂ is taken as no richer than at 1000 K and 1 bar, and all else is at 0 K. With the Fermi level less than 1.69 eV above the valence-band top its energy is below zero, so it would form until it had pushed the Fermi level back."]}, "run_times": {"this_property": ["Our DFT code, r²SCAN single point (28 atoms, 30 k-points): 15 s on 4 vCPUs (Intel Xeon 6975P-C).", "Our DFT code, HSE06 single point with band energies (28 atoms, 15 k-points, bands at 5 k-points): 2.0 min on 16 vCPUs (AMD EPYC).", "Our DFT code, r²SCAN single point with band energies (28 atoms, 54 k-points, bands at 4 k-points): 16 s on 4 vCPUs (AMD EPYC 9R45).", "Our DFT code, r²SCAN DFPT Γ-point phonons, permittivity and Born charges with their ground state (28 atoms, 30 k-points, further k-points of its own for the field's response): 6 s on one H100 GPU.", "Our DFT code, r²SCAN DFPT Γ-point phonons with their ground state (28 atoms, 120 k-points): 3.7 min on 16 vCPUs (Intel Xeon).", "pydefect, finite-size charge corrections, 27 runs: 2 to 4 s each on 4 vCPUs, summing to 79 s.", "Its runs, timed or not, include those on the perfect crystal, and any on an element, but not those behind its hull of competing phases."]}}